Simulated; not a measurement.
{"formula": "Rb3AuGe4", "space_group": "Pmmn", "property": "relaxed structure and formation energy", "method": {"name": "r²SCAN", "program": "dft", "known_error": "On alloys and other crystals with few anions or none in our tests, it missed measured formation enthalpies by 0.05 eV per atom and volumes by 1.5% on average. Its competing phases and elements may have used one too. Put on one zero, their energies agreed within 0.13 meV per atom in nine of ten, but about one magnetic run in fifty ended in another state."}, "notes": ["A learned potential took the relaxation's first steps, and DFT finished it. No distortion of lower symmetry was looked for, except any that an order of spins or orbitals brings, so the crystal may be unstable against one.", "The values with spin–orbit coupling rest on a further run, with no atom moved. All the others leave it out.", "The hull is built from a list of measured and predicted phases of these elements, in the same method. Most of those were relaxed by a learned potential and then loosely by DFT, which in a few left the potential's cell as it was.", "In our tests the cohesive energies of 22 transition metals missed by 0.4 eV per atom on average, and a compound carries its elements' errors in proportion.", "A label such as Rb1 counts that element's sites, in the structure's order.", "The formation energy is relative to bcc Rb, fcc Au and diamond Ge.", "Our list of phases has no other structure of this formula, so none was compared.", "In an intermetallic compound, boride, carbide or silicide of a transition metal, the gap in r²SCAN can be too wide as well as too narrow."], "values": {"formation_energy_eV_per_atom": -0.315, "energy_above_hull_meV_per_atom": 0, "cohesive_energy_eV_per_atom": 2.96, "band_gap_eV": 1.07, "gap_is_direct": false, "least_direct_gap_eV": 1.25, "density_g_per_cm3": 4.64, "volume_Å3_per_atom": 33.29, "magnetic_order": "none", "formation_energy_with_spin_orbit_eV_per_atom": -0.315, "band_gap_with_spin_orbit_eV": 0.98, "least_direct_gap_with_spin_orbit_eV": 1.18, "dimensions_of_bonding": 3, "is_polar": false, "nearest_neighbours_Å": {"Ge–Ge": 2.54, "Au–Ge": 2.61, "Rb–Au": 3.43}, "neighbours": {"Rb1": "2 Au at 3.55 Å, 8 Ge (2 at 3.66, 2 at 3.79 and 4 at 4.02 Å) and 2 Rb at 3.85 Å", "Rb2": "1 Au at 3.43 Å, 8 Ge at 3.60 to 3.94 Å and 3 Rb (1 at 3.85 and 2 at 4.04 Å)", "Au": "4 Ge (2 at 2.61 and 2 at 2.63 Å) and 4 Rb (2 at 3.43 and 2 at 3.55 Å)", "Ge1": "3 Ge (2 at 2.54 and 1 at 2.74 Å), 1 Au at 2.61 Å and 6 Rb at 3.60 to 4.02 Å", "Ge2": "3 Ge (2 at 2.54 and 1 at 2.72 Å), 1 Au at 2.63 Å and 6 Rb at 3.66 to 3.83 Å"}, "lowest_mixture_of_other_formulas": [{"formula": "RbGe", "space_group": "P-43n", "share_of_atoms": 0.551, "formation_energy_eV_per_atom": -0.277, "structure_is_from": "the Materials Project"}, {"formula": "Rb8Au3Ge43", "space_group": "R32", "share_of_atoms": 0.242, "formation_energy_eV_per_atom": -0.153, "structure_is_by_analogy": true}, {"formula": "Rb4Au7Ge2", "space_group": "R-3m", "share_of_atoms": 0.207, "formation_energy_eV_per_atom": -0.38, "structure_is_by_analogy": true}], "energy_above_that_mixture_meV_per_atom": -46}, "measured": ["Measured at an unlisted temperature: a = 6.894 Å, b = 12.421 Å and c = 6.107 Å (Zachwieja and Wlodarski, Zeitschrift für anorganische und allgemeine Chemie, 2004; COD 1510175). The relaxed volume is 1.9% larger. In the measured cell, the relaxed fractional coordinates put every atom within 0.03 Å of its measured place.", "Measured: volume 32.68 Å³/atom (diffraction)."], "structure": {"origin_choice": 2, "cell": {"a": 6.943, "b": 12.505, "c": 6.136}, "sites": [["Rb", "2a", 0.25, 0.25, 0.0705], ["Rb", "4e", 0.25, 0.0149, 0.6661], ["Au", "2b", 0.25, 0.75, 0.8096], ["Ge", "4e", 0.25, 0.6404, 0.1724], ["Ge", "4f", 0.5543, 0.25, 0.5576]], "relaxed_in": "r²SCAN", "before_relaxation": {"source": "a measured one from the Crystallography Open Database", "space_group": "Pmmn", "origin_choice": 2, "cell": {"a": 6.894, "b": 12.421, "c": 6.107}, "sites": [["Rb", "2a", 0.25, 0.25, 0.074], ["Rb", "4e", 0.25, 0.0155, 0.6668], ["Au", "2b", 0.25, 0.75, 0.8069], ["Ge", "4e", 0.25, 0.6399, 0.1699], ["Ge", "4f", 0.553, 0.25, 0.5598]]}}, "notes_on_the_results": {"notes": ["The relaxed crystal is itself among the listed phases, one from the Materials Project, and the Materials Project or the COD lists a sample in its space group.", "No moments survive from a start with parallel spins.", "The band gap is indirect, from Γ to the zone-boundary point k = (0.5, 0.5, 0). The least direct gap lies at a point near k = (0, 0, 0.06). Here k is in the reciprocal axes of the conventional cell."]}, "run_times": {"relaxation_and_ground_state": ["r²SCAN single point, 3 runs (16 atoms): from 13 s (18 k-points) to 34 s (72 k-points) on 4 vCPUs (AMD EPYC), summing to 75 s.", "r²SCAN relaxation (16 atoms, 18 k-points, 6 steps): 35 s on 4 vCPUs (AMD EPYC).", "r²SCAN single point with band energies, 3 runs (16 atoms, 18 k-points): from 11 s (bands at 26 k-points) to 18 s (bands at 59 k-points) on 16 vCPUs (AMD EPYC), summing to 43 s.", "r²SCAN+SOC single point with band energies (16 atoms, 18 k-points, bands at 13 k-points): 23 s on 16 vCPUs (AMD EPYC).", "Together these used 25 vCPU-minutes."]}}